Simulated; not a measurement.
{"formula": "Gd3WO6Cl3", "space_group": "P6_3/m", "property": "lattice thermal conductivity", "of": {"temperature_K": 300}, "method": {"name": "the phonons' Boltzmann equation with three-phonon, four-phonon and isotope scattering but none by spins, and wave-like tunnelling between branches, on forces from r²SCAN", "program": "The DFT code, phono3py 4.13 and FourPhonon 1.3, with our own scripts for the force constants", "known_error": "In our test of r²SCAN near 300 K on 44 crystals that are bonded in three dimensions, it lay typically 13% above single crystals' measured values and 50% above polycrystals', and one in ten was off by a factor of 2. None of those was a metal or a magnet, or held hydrogen."}, "notes": ["The crystal is taken as perfectly ordered, and any mixing of its elements on one kind of site, as in a solid solution, would usually lower the conductivity, and greatly if their masses differ widely.", "The conductivity is a mean over directions, for the perfect lattice as it is at 0 K, whether or not that survives to this temperature.", "The force constants were fitted to the forces in 54 randomly displaced supercells, with Born charges found by perturbation theory with PBEsol+U, on the crystal as relaxed in that, with a U of 6.2 eV on W.", "The forces are those of the ferromagnetic state that was calculated, at 0 K. Heat that the spins carry is left out, and so is their scattering of phonons. That scattering would lower the lattice's part, above all where the spins are disordered. In our test at 300 K, MnF₂, MnO and MnTe, and NiO and Fe₂O₃ with a U, came out at 0.7 to 1.4 times their measured conductivities, but Cr₂O₃ at 3.4 times.", "The strongest bonds set the cubic forces' share, which says little of a loosely held atom.", "The carriers' medians are weighted by the heat that each mode carries, and that of the free path needn't be the product of the other two. These medians follow whichever modes still carry the heat, so more scattering can raise them.", "The carriers' speed along a direction is only its part that way, and the figures that name no direction are of the mean.", "Branches are counted from the lowest at each wavevector.", "The phonons' mesh has 225 wavevectors, and a listed mode's share of the heat is that of all its equivalent wavevectors together. The modes nearest Γ also stand for the longer waves that the mesh misses, so their shares, and those of the lowest frequencies, depend on the mesh.", "Tunnelling between branches is in the conductivity, and is left out of the shares of the heat and of the medians.", "The heat capacity and the diffusivity too are the vibrations' alone.", "Wavevectors q are in the reciprocal axes of the conventional cell.", "The values leave out spin–orbit coupling.", "The remaining notes are on the crystal's structure and ground state.", "In a wide-gap oxide of Ti, V, Nb, Ta, Mo or W, the gap in r²SCAN is typically 0 to 15% below the measured edge of absorption, by our tests.", "r²SCAN can choose the wrong magnetic order, or give one to a crystal that really has none."], "caution": "The crystal's structure or ground state is in some doubt; see the notes after the results.", "values": {"conductivity_W_per_m_K": 2.1, "conductivity_by_axis_W_per_m_K": {"a": 1.5, "b": 1.5, "c": 3.4}, "isotopically_pure_conductivity_W_per_m_K": 2.1, "conductivity_in_100_nm_grains_W_per_m_K": 1.7, "conductivity_by_axis_within_one_100_nm_grain_W_per_m_K": {"a": 1.2, "b": 1.2, "c": 2.9}, "frequency_below_which_heat_is_carried_in_100_nm_grains_cm-1": {"50%": 55, "90%": 395}, "percent_of_heat_by_the_lowest_three_branches_in_100_nm_grains": 60, "lattice_thermal_diffusivity_mm2_per_s": 0.91, "isochoric_heat_capacity_MJ_per_m3_K": 2.31, "heat_carriers": {"median_free_path_nm": 19, "median_speed_km_per_s": 2.5, "median_lifetime_ps": 7.1, "percent_of_heat_capacity_that_carries_half_the_heat": 0.73}, "heat_carriers_along_the_best_direction": {"median_speed_km_per_s": 2.0, "median_lifetime_ps": 4.4, "percent_of_heat_capacity_that_carries_half_the_heat": 1.2}, "heat_carriers_along_the_worst_direction": {"median_speed_km_per_s": 1.7, "median_lifetime_ps": 9.3, "percent_of_heat_capacity_that_carries_half_the_heat": 0.26}, "frequency_below_which_heat_is_carried_cm-1": {"50%": 47, "90%": 369}, "percent_of_heat_by_frequency_cm-1": {"0 to 50": 51, "50 to 100": 23, "100 to 150": 4, "150 to 200": 4, "200 to 250": 3, "250 to 300": 2, "300 to 350": 0, "350 to 400": 4, "400 to 450": 2, "450 to 500": 1, "over 500": 5}, "percent_of_heat_by_branch": {"1": 21, "2": 27, "3": 20, "4": 1, "5": 1, "6": 1, "7 to 78": 29}, "modes_that_carry_the_most_heat": [{"branch": 2, "at": "q = (1/5, 0, 1/9)", "equivalent_wavevectors": 12, "frequency_cm-1": 34, "speed_km_per_s": 2.8, "lifetime_ps": 19, "percent_of_heat": 7.6}, {"branch": 3, "at": "q = (1/5, 0, 0)", "equivalent_wavevectors": 6, "frequency_cm-1": 40, "speed_km_per_s": 4.4, "lifetime_ps": 12, "percent_of_heat": 7.1}, {"branch": 3, "at": "q = (1/5, 0, 1/9)", "equivalent_wavevectors": 12, "frequency_cm-1": 51, "speed_km_per_s": 4.1, "lifetime_ps": 6.2, "percent_of_heat": 5.3}, {"branch": 3, "at": "q = (0, 0, 1/9)", "equivalent_wavevectors": 2, "frequency_cm-1": 39, "speed_km_per_s": 5.3, "lifetime_ps": 21, "percent_of_heat": 5.3}, {"branch": 1, "at": "q = (1/5, 0, 1/9)", "equivalent_wavevectors": 12, "frequency_cm-1": 28, "speed_km_per_s": 2.5, "lifetime_ps": 15, "percent_of_heat": 4.8}, {"branch": 2, "at": "q = (1/5, 0, 0)", "equivalent_wavevectors": 6, "frequency_cm-1": 22, "speed_km_per_s": 2.5, "lifetime_ps": 21, "percent_of_heat": 4.2}, {"branch": 1, "at": "q = (1/5, 0, 0)", "equivalent_wavevectors": 6, "frequency_cm-1": 22, "speed_km_per_s": 2.4, "lifetime_ps": 18, "percent_of_heat": 3.4}, {"branch": 2, "at": "q = (1/5, 1/5, 1/9)", "equivalent_wavevectors": 12, "frequency_cm-1": 46, "speed_km_per_s": 2.6, "lifetime_ps": 9.3, "percent_of_heat": 2.7}], "heat_capacity_weighted_anharmonic_linewidth_percent_of_frequency": 2.9, "cubic_forces_at_classical_thermal_displacements_percent_of_harmonic": 14, "four_phonon_percent_of_heat_carrying_phonons_scattering": 8, "tunnelling_percent_of_conductivity": 17}, "structure": {"cell": {"a": 9.151, "c": 5.276}, "sites": [["Gd", "6h", 0.4058, 0.0892, 0.25], ["W", "2c", "1/3", "2/3", 0.25], ["O", "12i", 0.1585, 0.5239, 0.0161], ["Cl", "6h", 0.0487, 0.8072, 0.25]], "relaxed_in": "r²SCAN", "starting_structure": "a calculated one from the Materials Project"}, "ground_state": {"method": "r²SCAN", "program": "dft", "energy_above_hull_meV_per_atom": 0, "magnetic_order": "ferromagnetic", "kind_of_order_is_decided_in_this_method": false}, "notes_on_the_results": {"notes": ["The conductivity would be 8% higher without four-phonon scattering, and unchanged in the relaxation-time approximation.", "Our own correction for the longest sound waves, which phono3py's mesh samples poorly, gives 14% of the conductivity.", "The grains' walls are taken to scatter every phonon. The conductivity in grains includes 0.35 W/(m K) of tunnelling, which was calculated again with the walls' scattering added to the modes' widths. The values by axis within one grain include tunnelling.", "Tunnelling isn't calculated again for the mean values without four-phonon scattering and with one isotope of each element, but is held at 0.35 W/(m K).", "By the fitted force constants, the lowest optical mode at Γ is 73 cm⁻¹, moving the atoms mostly along c, with 60% of its kinetic energy on Gd and 36% on W; and the lowest mode of the waves that double the cell, at M, is 44 cm⁻¹, moving the atoms mostly along c, with 60% of its kinetic energy on Gd, 24% on W and 12% on O. A mode can be low because its atoms are heavy, so these shares needn't show which atom is held most loosely.", "A separate calculation of its harmonic spectrum, by frozen waves, found no imaginary mode at its own wavevectors.", "The remaining notes are on the crystal's structure and ground state.", "The magnetic order is undecided, since the lowest states are too close to rank with confidence."]}, "run_times": {"this_property": ["Drawing of randomly displaced supercells: 2 s on 4 vCPUs (AMD EPYC).", "r²SCAN single point, 58 runs (spin-polarised): from 29 s (78 atoms, 4 k-points) to 2.8 min (130 atoms, 4 k-points) on 16 vCPUs (Intel Xeon), summing to 77 min.", "PBEsol+U single point (26 atoms, 45 k-points, spin-polarised): 24 s on 4 vCPUs (Intel Xeon).", "PBEsol+U single point (26 atoms, 112 k-points, spin-polarised): 17 s on 16 vCPUs (Intel Xeon).", "PBEsol+U relaxation (26 atoms, 45 k-points, spin-polarised, 6 steps): 33 s on 16 vCPUs (Intel Xeon).", "PBEsol+U single point with band energies, 2 runs (26 atoms, 112 k-points, spin-polarised): 15 s (bands at 23 k-points) and 37 s (bands at 55 k-points) on 16 vCPUs.", "PBEsol+U DFPT permittivity and Born charges with their ground state (26 atoms, 45 k-points, further k-points of its own for the field's response, spin-polarised): 1.8 min on 16 vCPUs (Intel Xeon).", "phono3py and FourPhonon, phonon Boltzmann transport with three-phonon scattering and randomly sampled four-phonon processes, after a fit of force constants to given forces (26 atoms, 225 three-phonon q-points): 3.4 min on 16 vCPUs (Intel Xeon).", "Together these used 22 vCPU-hours."]}}